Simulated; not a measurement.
{"formula": "RbNa3Ag2Sb2", "space_group": "Pm", "property": "Bader charges", "method": {"name": "r²SCAN+rVV10, with Bader's analysis of the density", "program": "our DFT code", "known_error": "In our tests on over 100 crystals, our DFT code's and VASP's mean charges of an element differed by 0.01 e in the median, and by about 0.3 e at most, in perchlorates, where our DFT code's match a calculation with all the electrons."}, "notes": ["A Bader charge is not an oxidation state: in a salt it's usually smaller, and in an alloy it also counts how the atoms share the space.", "Our own script averages the atoms' charges, and gives any maximum of the density on a bond between two like atoms of a non-metal or metalloid to those atoms.", "The values leave out spin–orbit coupling.", "The remaining notes are on the crystal's structure and ground state.", "Without spin–orbit coupling, a narrow gap in r²SCAN+rVV10 of a compound of Sb, Te, Hg or Tl can be too wide as well as too narrow."], "values": {"mean_charges_e": {"Rb": 0.69, "Na": 0.81, "Ag": -0.33, "Sb": -1.24}, "mean_basin_volumes_Å3": {"Rb": 27.8, "Na": 11.7, "Ag": 30.8, "Sb": 53.1}}, "structure": {"cell": {"a": 5.911, "b": 5.776, "c": 6.896, "beta": 101.52}, "sites": [["Rb", "1a", 0, 0, 0], ["Na", "1a", 0.3812, 0, 0.6644], ["Na", "1b", 0.1094, 0.5, 0.3595], ["Na", "1b", 0.7534, 0.5, 0.676], ["Ag", "2c", 0.5636, 0.2531, 0.19], ["Sb", "1a", 0.8316, 0, 0.4757], ["Sb", "1b", 0.3186, 0.5, 0.8865]], "relaxed_in": "r²SCAN+rVV10", "starting_structure": "a calculated one from the Open Quantum Materials Database"}, "ground_state": {"method": "r²SCAN+rVV10", "program": "our DFT code", "energy_above_hull_meV_per_atom": 40, "magnetic_order": "none"}, "run_times": {"this_property": ["Our DFT code, r²SCAN+rVV10 single point with Bader charges (8 atoms, 168 k-points): 53 s on 4 vCPUs (Intel Xeon)."]}}